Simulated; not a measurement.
{"material": "amorphous Si₄₆N₂₈B₁₅C₁₁ at 2.865 g/cm³", "nominal_atomic_percent": {"B": 15.0, "C": 11.0, "N": 28.0, "Si": 46.0}, "how_its_cells_were_made": "Learned potentials (NEPs) cooled 6 melts of about 100 atoms (starting temperature 3700 to 4300 K) at 8.1 to 38 K/ps, at the stated density. Of several coolings of each, the amorphous one of lowest energy was annealed by the learned potential PET-MAD. The amorphous ones were 6 from NEP89. VASP, in r²SCAN+rVV10 without spin, then relaxed each glass's atoms at 0 K. Springs hindered gas molecules from forming while it was hot. The density is an input. So fast a quench leaves far more dangling bonds than a real film has, and the composition may really crystallise or unmix.", "cell": "Number 1 of 6. One cell's values scatter about the glass's.", "atoms_in_the_cell": {"B": 15, "C": 11, "N": 27, "Si": 45}, "structure": {"method": "A learned potential's quench, last relaxed in r²SCAN+rVV10 by our DFT code.", "cubic_cell_side_angstrom": 10.392, "positions_angstrom": {"B": [[10.07, 5.79, 2.22], [4.88, 3.61, 10.36], [2.13, 2.23, 8.87], [5.84, 3.32, 6.3], [6.29, 4.18, 0.62], [3.41, 0.72, 6.87], [8.08, 4.18, 0.54], [8.88, 6.78, 9.38], [8.58, 5.55, 1.41], [3.39, 2.34, 7.61], [9.22, 1.15, 10.31], [0.99, 6.46, 8.97], [2.53, 4.45, 3.89], [9.5, 0.25, 8.24], [2.34, 0.88, 8.04]], "C": [[7.47, 3.6, 3.72], [6.5, 3.21, 7.77], [10.19, 7.46, 8.97], [1.41, 4.94, 5.06], [3.95, 10.08, 5.87], [10.21, 6.94, 3.33], [2.16, 7.31, 9.65], [0.9, 5.15, 8.12], [5.61, 4.73, 5.67], [2.39, 0.86, 9.66], [8.24, 0.77, 9.01]], "N": [[8.43, 5.57, 8.65], [9.42, 3.04, 8.1], [8.64, 8.93, 1.82], [2.5, 7.58, 4.73], [3.87, 9.25, 0.92], [4.98, 6.43, 3.27], [5.35, 0.72, 9.43], [3.37, 6.17, 7.16], [1.78, 8.58, 7.11], [4.48, 8.39, 8.24], [6.13, 8.91, 3.21], [7.83, 0.91, 3.18], [3.0, 3.43, 6.64], [8.29, 9.07, 4.75], [6.75, 8.62, 9.88], [5.88, 6.1, 8.32], [7.41, 6.56, 1.57], [6.66, 9.71, 7.22], [4.86, 6.86, 0.37], [5.4, 7.58, 5.79], [7.54, 6.54, 4.52], [8.19, 1.32, 6.04], [9.43, 9.55, 7.28], [8.93, 4.58, 5.92], [10.17, 7.29, 5.89], [5.81, 2.11, 5.37], [2.56, 7.02, 2.03]], "Si": [[10.22, 3.92, 4.83], [0.09, 8.23, 7.3], [4.5, 1.5, 2.37], [4.57, 4.77, 4.01], [10.31, 8.45, 2.24], [6.74, 10.13, 8.98], [3.01, 4.13, 0.51], [5.81, 6.01, 1.51], [3.47, 7.55, 3.35], [7.95, 7.84, 0.54], [5.06, 6.12, 6.76], [0.4, 1.69, 7.68], [2.51, 2.81, 2.39], [4.56, 9.46, 2.56], [9.02, 1.55, 1.93], [2.92, 7.65, 8.01], [2.35, 9.12, 5.53], [7.98, 2.08, 7.67], [1.24, 3.85, 9.5], [7.43, 4.91, 5.03], [0.47, 1.73, 5.36], [2.22, 4.93, 6.8], [0.96, 1.11, 2.24], [3.33, 7.58, 0.6], [7.39, 1.93, 4.57], [4.39, 1.25, 4.92], [2.61, 2.68, 5.13], [0.78, 0.3, 0.05], [6.11, 7.45, 4.23], [0.81, 10.16, 4.05], [3.98, 0.36, 0.07], [1.83, 5.4, 2.06], [5.93, 3.46, 2.54], [9.49, 3.1, 10.0], [8.98, 7.46, 4.65], [0.72, 8.41, 10.32], [6.85, 4.77, 8.86], [0.99, 6.69, 4.74], [9.52, 4.74, 7.57], [9.05, 3.84, 2.71], [5.19, 9.0, 6.75], [8.11, 9.95, 6.25], [7.72, 9.59, 3.16], [5.05, 2.37, 8.75], [5.55, 7.49, 9.3]]}}, "density": {"method": "It's an input.", "g_per_cm3": 2.86}, "pressure": {"method": "The static pressure at that density, in r²SCAN+rVV10 by our DFT code.", "known_error": "It was within 1.5 GPa of VASP's in 19 films. It depends on the quench, and isn't a prediction of a deposited film's stress.", "gpa": -0.4}, "thermal_conductivity": {"method": "Calculated by the harmonic theory of Allen and Feldman, in r²SCAN+rVV10 without spin, by our plane-wave PAW DFT code. That relaxed the cell's atoms again at its volume, to 0.003 eV/Å, and found its force constants by perturbation theory, at 500 eV and the k-point (¼, ¼, ¼). They were interpolated to 4×4×4 wavevectors. The long-ranged forces of the Born charges are left out in this cell, where the filled and empty levels at that k-point, which may be a defect's, lie within 0.5 eV, and the levels there are smeared by 0.05 eV. A mode's diffusivity sums its couplings to the others by the heat flux, and we gave that sum's delta function a Gaussian's standard deviation of 1.7 meV, which is four spacings of the lower half of the modes. The modes have Bose–Einstein statistics, and the structure is frozen at every temperature. Anharmonicity, the long free paths of sound waves, any electrons' heat and a film's interfaces are left out.", "known_error": "It failed its check, and can read far too low. For 17 films of silicon nitride, silicon and carbon at room temperature, it gave a median 0.7 of the measured value, and 0.4 to 1.0 for eight in ten. It told them apart no better than one constant does. Hydrogenated silicon came out at a third of the measured value, and a bulk diamond-like carbon at under a tenth. Three carbon films read 0.8 to 1.5 at room temperature, and 0.4 to 0.9 at 100 K.", "cautions": ["Some of these results are doubtful; see the notes after them."], "at_300_k_w_per_m_k": 1.21, "along_x_y_and_z_at_300_k_w_per_m_k": [1.3, 1.24, 1.1], "by_temperature_w_per_m_k": {"100 K": 0.504, "150 K": 0.784, "200 K": 0.981, "250 K": 1.12, "300 K": 1.21, "400 K": 1.33, "500 K": 1.39, "600 K": 1.43}, "notes_on_the_results": {"cautions": ["In this cell, halving or doubling the Gaussian changes the value at 300 K by 11%.", "In this cell, halving or doubling the Gaussian changes the value at 100 K by 23%."]}}, "run_times": ["r²SCAN+rVV10 relaxation, perturbation theory and Allen–Feldman sums in our DFT code (98 atoms): 439 s on 16 vCPUs (AMD EPYC)."]}